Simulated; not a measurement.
{"formula": "KSrBO3", "space_group": "P6_3/mmc", "property": "orbital make-up of the electronic states", "method": {"name": "r²SCAN, with Löwdin's projections of the states", "program": "our DFT code", "known_error": "In our tests on 61 crystals, our DFT code and VASP agreed within 0.05 eV on a centre and 1 point on a share nine times in ten, but another choice of orbitals often changes a share by 10 to 60% of itself, and typically moves a centre by 0.1 eV, or by 0.3 for an early metal's d and 0.7 for a metal's p."}, "notes": ["Our DFT code projects the states on free atoms' orbitals, made orthogonal by Löwdin's method, and our own script averages over energy, so counts and shares are approximate.", "A shell's centre is the mean energy of the middle 80% of its filled states, over all its element's atoms, and its marks are the means around their 10% and 90% points. Its count includes its share of the bonds, so a formally empty shell has one too.", "What a shell has below the lowest energy that is counted, as in the 2s bands of N, O and F, is left out, so its count can be short.", "Energies are from the valence-band top, and states are counted down to −12 eV, or −17 for K 3p. A shell may have gaps between its marks, so its centre is a mean and needn't be a level. Weight in a distant band can pull a mark far out, and the centre too.", "The shares of the highest filled and the lowest empty state are means over any states that are degenerate with them. Those within 0.3 eV can differ, since a flatter band nearby can outweigh that state.", "The empty d shell of Sr is projected on for the shares, and not for the counts.", "The d shell of Sr is wide enough to take in part of the neighbours' states, so its weight in the filled states can be too high.", "The remaining notes are on the crystal's structure and ground state.", "The gap in r²SCAN is typically 20 to 30% too narrow, by our tests."], "caution": "Some of these results are doubtful; see the notes after them.", "values": {"filled_shells": {"K 3p": {"electrons_per_atom": 6.0, "centre_eV": -12.66, "lower_mark_eV": -12.8, "upper_mark_eV": -12.5}, "B 2p": {"electrons_per_atom": 1.1, "centre_eV": -4.08, "lower_mark_eV": -4.5, "upper_mark_eV": -3.8}, "O 2p": {"electrons_per_atom": 5.1, "centre_eV": -2.47, "lower_mark_eV": -5.0, "upper_mark_eV": -0.7}}, "shares_within_0.3_eV_of_the_valence_band_top_percent": {"O 2p": 98, "Sr 4d": 1, "the rest": 1}, "shares_within_0.3_eV_of_the_conduction_band_bottom_percent": {"Sr 4d": 24, "O 2p": 2, "the rest": 75}, "shares_of_the_highest_filled_state_percent": {"O 2p": 99, "the rest": 1}, "shares_of_the_lowest_empty_state_percent": {"Sr 4d": 23, "the rest": 77}}, "structure": {"cell": {"a": 5.619, "c": 6.705}, "sites": [["K", "2c", "1/3", "2/3", 0.25], ["Sr", "2a", 0, 0, 0], ["B", "2d", "1/3", "2/3", 0.75], ["O", "6h", 0.8091, 0.6182, 0.25]], "relaxed_in": "r²SCAN", "starting_structure": "a calculated one from the Alexandria database"}, "ground_state": {"method": "r²SCAN", "program": "our DFT code", "energy_above_hull_meV_per_atom": 17, "magnetic_order": "none"}, "notes_on_the_results": {"notes": ["The highest energy at which K 3p holds most of the states is −12.50 eV, and the next band begins 6.30 eV above that.", "The rest of the states lies in shells that aren't named, such as most elements' outer s, or in no orbital, as between the atoms. At the conduction-band bottom it is so large that the named shells are a poor description. Most metals' empty p shells aren't projected on, so their neighbours' counts and shares take in part of that weight."]}, "run_times": {"this_property": ["Our DFT code, r²SCAN single point with density of states, 2 runs (12 atoms, 100 k-points, 1,296-point k-mesh for the density of states): 7 to 8 s each on 16 vCPUs (AMD EPYC).", "Of these, the runs added for the analysis of the shells (methods run: r²SCAN) used 1.9 vCPU-minutes.", "Of these, the runs added for the analysis of the band edges (methods run: r²SCAN) used 2.1 vCPU-minutes.", "A calculation may also rest on runs that weren't added for it."]}}